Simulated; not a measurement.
{"formula": "Y3CoAl3Ge2", "space_group": "P-62m", "property": "orbital make-up of the electronic states", "method": {"name": "r²SCAN, with Löwdin's projections of the states", "program": "our DFT code", "known_error": "In our tests on 61 crystals, our DFT code and VASP agreed within 0.05 eV on a centre and 1 point on a share nine times in ten, but another choice of orbitals often changes a share by 10 to 60% of itself, and typically moves a centre by 0.1 eV, or by 0.3 for an early metal's d and 0.7 for a metal's p."}, "notes": ["Our DFT code projects the states on free atoms' orbitals, made orthogonal by Löwdin's method, and our own script averages over energy, so counts and shares are approximate.", "A shell's centre is the mean energy of the middle 80% of its filled states, over all its element's atoms, and its marks are the means around their 10% and 90% points. Its count includes its share of the bonds, so a formally empty shell has one too.", "Energies are from the Fermi level, and states are counted down to −12 eV, or −17 for Y 4d, Al 3p, Ge 4s and Ge 4p. A shell may have gaps between its marks, so its centre is a mean and needn't be a level. Weight in a distant band can pull a mark far out, and the centre too.", "Densities of states are of both spins, and are converged to about 5%, except beside narrow peaks and in dips. Those at the Fermi level are averaged over about 0.1 eV, so beside a steep edge they take in its tail.", "The rest of the states lies in shells that aren't named, such as most elements' outer s, or in no orbital, as between the atoms. Most metals' empty p shells aren't projected on, so their neighbours' counts and shares take in part of that weight.", "The d shell of Y is wide enough to take in part of the neighbours' states, so its weight in the filled states and at the Fermi level can be too high."], "structure": {"cell": {"a": 6.916, "c": 4.162}, "sites": [["Y", "3f", 0.4024, 0, 0], ["Co", "1a", 0, 0, 0], ["Al", "3g", 0.7746, 0, 0.5], ["Ge", "2d", "1/3", "2/3", 0.5]], "relaxed_in": "r²SCAN", "starting_structure": "a calculated one from the Alexandria database"}, "values": {"filled_shells": {"Y 4d": {"electrons_per_atom": 2.2, "centre_eV": -2.65, "lower_mark_eV": -7.1, "upper_mark_eV": -0.6}, "Co 3d": {"electrons_per_atom": 8.0, "centre_eV": -1.74, "lower_mark_eV": -2.8, "upper_mark_eV": -1.0}, "Al 3p": {"electrons_per_atom": 2.2, "centre_eV": -3.45, "lower_mark_eV": -8.1, "upper_mark_eV": -1.1}, "Ge 4s": {"electrons_per_atom": 1.3, "centre_eV": -9.15, "lower_mark_eV": -10.2, "upper_mark_eV": -5.2}, "Ge 4p": {"electrons_per_atom": 3.1, "centre_eV": -2.97, "lower_mark_eV": -5.6, "upper_mark_eV": -1.4}}, "states_at_the_fermi_level_per_eV_per_atom": 0.27, "mean_states_per_eV_per_atom_in_ranges_from_the_fermi_level": {"−1.5 to 0 eV": 0.48, "−0.3 to 0 eV": 0.24, "0 to 0.3 eV": 0.42, "0 to 1.5 eV": 0.45}, "shares_at_the_fermi_level_percent": {"Y 4d": 50, "Co 3d": 21, "Al 3p": 17, "Ge 4p": 6, "Ge 4s": 1, "the rest": 6}, "states_at_the_fermi_level_per_eV_per_atom_of_its_element": {"Y 4d": 0.4, "Co 3d": 0.51, "Al 3p": 0.13, "Ge 4s": 0.008, "Ge 4p": 0.074}}, "ground_state": {"method": "r²SCAN", "program": "our DFT code", "energy_above_hull_meV_per_atom": 0, "magnetic_order": "none"}, "notes_on_the_results": {"notes": ["Within 1.5 eV of the Fermi level the density of states, per eV and atom and averaged over about 0.1 eV, is highest (1.49) at the lower end of that range. Within 1.5 eV of the Fermi level it is lowest (0.16) at −0.55 eV."]}, "run_times": {"this_property": ["Our DFT code, r²SCAN single point with density of states (9 atoms, 324 k-points, 1,936-point k-mesh for the density of states): 19 s on 16 vCPUs (AMD EPYC)."]}}